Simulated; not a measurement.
{"formula": "C10H8F3NO", "space_group": "P-1", "property": "relaxed structure and formation energy", "method": {"name": "r²SCAN+rVV10", "program": "dft", "known_error": "On molecular and organic crystals with hydrogen in our tests, none with a Hubbard U, it put 14 formation energies 0.1 eV per atom below their measured enthalpies, and made volumes 5% too small, on average. Its competing phases and elements may have used any of our builds. Put on one zero, their energies agreed within 0.13 meV per atom in nine of ten, but about one magnetic run in fifty ended in another state."}, "notes": ["The hull is built from a list of measured and predicted phases of these elements, in the same method. Most of those were relaxed by a learned potential and then loosely by DFT, which in a few left the potential's cell as it was.", "The formation energy leaves out zero-point energy, which matters with so much hydrogen.", "The cohesive energy is relative to free atoms, and not to free molecules.", "An organic compound can lie far above the hull and still keep, since its bonds change only over high barriers.", "The groups are judged by their atoms' distances, and leave out bonds to metals.", "A label such as C1 counts that element's sites, in the structure's order.", "The formation energy is relative to graphite, H₂ molecules, O₂ molecules, N₂ molecules and F₂ molecules.", "Our list of phases has no other structure of this formula, so none was compared.", "In a crystal of molecules, the gap in r²SCAN+rVV10 was typically 35 to 45% narrower than by G₀W₀ in our tests."], "values": {"formation_energy_eV_per_atom": -0.42, "energy_above_hull_meV_per_atom": 288, "cohesive_energy_eV_per_atom": 5.03, "band_gap_eV": 3.26, "gap_is_direct": true, "least_direct_gap_eV": 3.26, "density_g_per_cm3": 1.67, "volume_Å3_per_atom": 9.31, "magnetic_order": "none", "covalent_groups_of_non_metals_per_formula_unit": {"C10H8F3NO": 1}, "dimensions_of_bonding": 0, "is_polar": false, "nearest_neighbours_Å": {"C–H": 1.08, "C–O": 1.22, "C–F": 1.33, "C–N": 1.34, "C–C": 1.38}, "neighbours": {"C1": "2 C at 1.39 and 1.40 Å and 1 N at 1.41 Å", "C2, C4, C6 and C7": "1 H at 1.08 Å and 2 C at 1.38 to 1.39 Å (C–C–C 118 to 121°)", "C3": "2 H at 1.09 Å (110° apart), 1 N at 1.49 Å and 1 C at 1.53 Å (N–C–C 105°)", "C5": "3 C (1 at 1.38, 1 at 1.40 and 1 at 1.50 Å)", "C8": "2 H at 1.09 Å (108° apart) and 2 C at 1.50 and 1.53 Å (C–C–C 104°)", "C9": "1 O at 1.22 Å, 1 N at 1.34 Å (O–C–N 126°) and 1 C at 1.55 Å", "C10": "3 F (1 at 1.33, 1 at 1.34 and 1 at 1.35 Å) and 1 C at 1.55 Å", "H1, H2, H3, H4, H5, H6, H7 and H8": "1 C at 1.08 to 1.09 Å", "O": "1 C at 1.22 Å", "N": "3 C (1 at 1.34, 1 at 1.41 and 1 at 1.49 Å)", "F1, F2 and F3": "1 C at 1.33 to 1.35 Å"}, "lowest_mixture_of_other_formulas": [{"formula": "C", "share_of_atoms": 0.435}, {"formula": "NH4HF2", "space_group": "Pmna", "share_of_atoms": 0.348, "formation_energy_eV_per_atom": -1.183, "structure_is_from": "the Materials Project"}, {"formula": "(H3O)F", "space_group": "Pnma", "share_of_atoms": 0.217, "formation_energy_eV_per_atom": -1.363, "structure_is_from": "the Materials Project"}], "energy_above_that_mixture_meV_per_atom": 288}, "measured": ["Measured at an unlisted temperature: a = 6.569 Å, b = 7.825 Å, c = 9.863 Å, α = 76.48°, β = 78.16° and γ = 82.19° (Journal of Organic Chemistry, 2007; COD 4023043). The relaxed volume is 10.9% smaller. In the measured cell, the relaxed fractional coordinates put every atom but H within 0.26 Å of its measured place, and every H within 0.36 Å. A measured place of H is often rough, above all where it was found with X-rays, which hardly see H and put it too near the atom that it is bonded to.", "Measured: volume 10.44 Å³/atom (273 K, diffraction)."], "structure": {"cell": {"a": 6.415, "b": 7.39, "c": 9.689, "alpha": 73.28, "beta": 77.42, "gamma": 82.39}, "sites": [["C", "2i", 0.0488, 0.2257, 0.4882], ["C", "2i", 0.0894, 0.8057, 0.2156], ["C", "2i", 0.1145, 0.6478, 0.7211], ["C", "2i", 0.1145, 0.1209, 0.7327], ["C", "2i", 0.156, 0.7004, 0.4613], ["C", "2i", 0.1867, 0.1343, 0.5839], ["C", "2i", 0.226, 0.7161, 0.313], ["C", "2i", 0.2697, 0.6087, 0.5865], ["C", "2i", 0.2711, 0.2214, 0.2502], ["C", "2i", 0.2804, 0.2845, 0.0819], ["H", "2i", 0.0764, 0.5184, 0.8072], ["H", "2i", 0.143, 0.8189, 0.0995], ["H", "2i", 0.1785, 0.7442, 0.7649], ["H", "2i", 0.2211, 0.0506, 0.8081], ["H", "2i", 0.3017, 0.4568, 0.598], ["H", "2i", 0.3438, 0.0743, 0.5459], ["H", "2i", 0.3855, 0.6602, 0.2728], ["H", "2i", 0.422, 0.669, 0.5719], ["O", "2i", 0.4355, 0.1488, 0.2941], ["N", "2i", 0.0835, 0.2603, 0.334], ["F", "2i", 0.1176, 0.232, 0.0387], ["F", "2i", 0.2787, 0.4751, 0.0316], ["F", "2i", 0.4611, 0.2114, 0.0143]], "relaxed_in": "r²SCAN+rVV10", "before_relaxation": {"source": "a measured one from the Crystallography Open Database", "space_group": "P-1", "cell": {"a": 6.569, "b": 7.825, "c": 9.863, "alpha": 76.48, "beta": 78.16, "gamma": 82.19}, "sites": [["C", "2i", 0.0588, 0.2271, 0.4813], ["C", "2i", 0.0781, 0.8012, 0.2334], ["C", "2i", 0.1016, 0.657, 0.7195], ["C", "2i", 0.1193, 0.1281, 0.717], ["C", "2i", 0.1405, 0.7022, 0.4687], ["C", "2i", 0.1905, 0.1416, 0.5733], ["C", "2i", 0.2084, 0.717, 0.3258], ["C", "2i", 0.2496, 0.6159, 0.5895], ["C", "2i", 0.2755, 0.2201, 0.2504], ["C", "2i", 0.2853, 0.2697, 0.0892], ["H", "2i", 0.0747, 0.5497, 0.7905], ["H", "2i", 0.1235, 0.8106, 0.1364], ["H", "2i", 0.1597, 0.7365, 0.7604], ["H", "2i", 0.2056, 0.0707, 0.7808], ["H", "2i", 0.2748, 0.4894, 0.5958], ["H", "2i", 0.3238, 0.0943, 0.5395], ["H", "2i", 0.3419, 0.6704, 0.2917], ["H", "2i", 0.3821, 0.6638, 0.5784], ["O", "2i", 0.4337, 0.1515, 0.293], ["N", "2i", 0.0931, 0.2586, 0.331], ["F", "2i", 0.14, 0.209, 0.0453], ["F", "2i", 0.27, 0.4439, 0.042], ["F", "2i", 0.467, 0.2097, 0.0242]]}}, "notes_on_the_results": {"notes": ["DFT reaches this structure both by itself and after a learned potential has taken the relaxation's first steps. No distortion of lower symmetry was looked for, except any that an order of spins or orbitals brings, so the crystal may be unstable against one.", "Its volume ends 11% smaller than in the measured structure from which it began. The calculation leaves out thermal and zero-point expansion.", "The strongest bonds, judged by their lengths, form separate C₁₀H₈ONF₃ groups, and the shortest contact between those is H–H at 2.28 Å. Between atoms other than H it is F–F at 2.82 Å.", "No moments survive from a start with parallel spins.", "The band gap is direct, at the zone-boundary point k = (0.5, 0, 0). Here k is in the reciprocal axes of the conventional cell."]}, "run_times": {"relaxation_and_ground_state": ["The learned potential PET-MAD, first guess at the structure, which DFT may not use (46 atoms): 34 s on 4 vCPUs (AMD EPYC).", "r²SCAN+rVV10 single point, 2 runs (46 atoms, 24 k-points, spin-polarised): 7 to 15 s each on 16 vCPUs.", "r²SCAN+rVV10 relaxation, 5 runs (46 atoms): from 13 s (24 k-points, 2 steps) to 43 s (100 k-points, 2 steps) on 16 vCPUs (Intel Xeon), summing to 2.2 min.", "r²SCAN+rVV10 single point with band energies, 3 runs (46 atoms, 24 k-points): from 16 s (bands at 30 k-points) to 35 s (bands at 117 k-points) on 16 vCPUs, summing to 85 s.", "Together these used 66 vCPU-minutes."]}}